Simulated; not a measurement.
{"formula": "VPd5Cu2", "space_group": "Pbam", "property": "electric field gradients and quadrupole couplings", "method": {"name": "r²SCAN", "program": "our DFT code", "known_error": "In our tests on 74 crystals, none a known magnet or with a U, 83 quadrupole couplings lay typically 10% from the measured ones, but small ones can be far off, and in four salts with nearly degenerate d orbitals Fe's Mössbauer splittings were mostly 1.6 to 3 times too large."}, "notes": ["The gradients are for atoms at rest. Vzz is the tensor's principal value of largest size. A coupling is the size of eQVzz/h, for the isotope's tabulated quadrupole moment Q (Stone, IAEA, INDC(NDS)-0833, 2021). A site's number counts its element's sites in the structure's order.", "The gradients are those of the magnetic state, whose order, uneven filling of the orbitals or slight distortion can give a site a gradient or an asymmetry that the structure's symmetry forbids. Where it makes a site's atoms differ, the largest is given. An NQR line leaves out the hyperfine field of that order, which would split it.", "The remaining notes are on the crystal's structure and ground state.", "r²SCAN can give a metal moments that are too large, or that the real one lacks, and can choose the wrong order."], "caution": "Some of these results are doubtful; see the notes after them.", "values": {"sites": {"V": {"Vzz_1e21_V_per_m2": 2.04, "asymmetry": 0.99, "isotope": "51V", "quadrupole_coupling_size_MHz": 2.56, "highest_NQR_line_MHz": 0.491}, "Pd1": {"Vzz_1e21_V_per_m2": 8.97, "asymmetry": 0.14, "isotope": "105Pd", "quadrupole_coupling_size_MHz": 143, "highest_NQR_line_MHz": 42.8}, "Pd2": {"Vzz_1e21_V_per_m2": 5.88, "asymmetry": 0.08, "isotope": "105Pd", "quadrupole_coupling_size_MHz": 93.8, "highest_NQR_line_MHz": 28.1}, "Pd3": {"Vzz_1e21_V_per_m2": -4.65, "asymmetry": 0.44, "isotope": "105Pd", "quadrupole_coupling_size_MHz": 74.2, "highest_NQR_line_MHz": 21.5}, "Cu": {"Vzz_1e21_V_per_m2": -1.47, "asymmetry": 0.12, "Vzz_axis": "at 43° to its shortest bond (to Pd)", "isotope": "63Cu", "quadrupole_coupling_size_MHz": 7.83, "highest_NQR_line_MHz": 3.92}}}, "structure": {"cell": {"a": 5.351, "b": 10.667, "c": 3.92}, "sites": [["V", "2a", 0, 0, 0], ["Pd", "2c", 0, 0.5, 0], ["Pd", "4g", 0.0325, 0.2405, 0], ["Pd", "4h", 0.2239, 0.8839, 0.5], ["Cu", "4h", 0.2232, 0.6296, 0.5]], "relaxed_in": "r²SCAN", "starting_structure": "a calculated one from the Alexandria database"}, "ground_state": {"method": "r²SCAN", "program": "our DFT code", "energy_above_hull_meV_per_atom": 28, "magnetic_order": "antiferromagnetic"}, "notes_on_the_results": {"notes": ["Among the atoms of Cu, Vzz lies along 2 different directions.", "By Löwdin's projections, Cu's d orbitals hold 9.75 electrons, and dxy + dx²−y² − (dxz + dyz)/2 − dz² is −0.01, with z along the axis of Vzz. These counts move charge from anions to cations, so they compare only between sites with like neighbours, and to about 0.03 electron. A positive imbalance makes Vzz more positive, but uneven p orbitals, which aren't counted, often outweigh it.", "The gradient at Pd1, Pd2 and Pd3 is what is left of large parts that cancel. In our repeats of gradients over 0.3 × 10²¹ V/m² that passed our other checks, our DFT code's and VASP's sizes differed by over a quarter at 3 of 36 sites of Pd and 12 of 55 of Pt.", "At V, Pd1, Pd2 and Pd3, a coarser mesh of k-points may change the gradient by up to a quarter, or by 0.04 × 10²¹ V/m² where it is small.", "Where the asymmetry is near 1, Vzz's sign and axis say little."]}, "run_times": {"this_property": ["Our DFT code, r²SCAN single point with electric field gradients, 2 runs (32 atoms, spin-polarised): 2.5 min (120 k-points) and 5.0 min (240 k-points) on 16 vCPUs (Intel Xeon).", "Our DFT code, r²SCAN single point (32 atoms, 210 k-points, spin-polarised): 3.9 min on 16 vCPUs (Intel Xeon).", "Together these used 3.0 vCPU-hours."]}}